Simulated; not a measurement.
{"material": "amorphous SiO₂/largely crystalline HfO₂ with an oxide layer of 75% Sn and 25% Mo", "family": "dipole layers between amorphous silica and largely crystalline hafnia", "design": {"dopant": "Sn", "codopant": "Mo", "share": 25}, "added_cations_1e14_per_cm2": {"Mo": 1.81, "Sn": 5.44}, "method": "Learned potentials made this structure. NEP89 quenched the two films, and PET-MAD relaxed them, and then, with every mass set to 25 u, melted the middle of the stack at 5000 K, held it at 3200 K for 4.5 ps, cooled it to 1400 K in 9 ps and then to 100 K, and relaxed it. r²SCAN at 500 eV (PAW, Γ point, dipole correction) then relaxed it for up to 12 steps, towards 0.12 eV/Å. Atoms tagged 0 stayed where the potentials put them, and those tagged 2 moved as one body. The undoped stacks' and crystalline oxides' values were calculated beforehand in the DFT code, with the same PAW files. A threshold shift is the vacuum step of a blank, which is the same stack with a layer of HfO₂, less this stack's.", "check_against_measurements": "This method missed its check: for six elements, differences between mean shifts were 0.32 V off, where 0.25 was allowed and predicting no change gives 0.44. That supports a large change's direction, and not its size. The other quantities are unchecked. No measured shift was compared for Mo. No measured shift was compared for Sn.", "limits": "There is no silicon channel, gate metal or fixed charge, and the layer was put at the interface by hand. The potentials have no explicit long-range electrostatics. PET-MAD's energies favour large dipoles more than r²SCAN's do, so it probably exaggerates differences between layers. The slab's free faces can set its gap. The melt's height is fixed by an assumed volume for each oxide, which the added thickness mostly repeats.", "note": "This is one small glass. Its step scatters from glass to glass by 0.6 to 1.2 V, depending on the layer, so only the mean of many is a prediction. A state's shares are as the DFT code divides it among the atoms, and another division would give other shares.", "zero_of_the_shifts": "The blank only adds HfO₂ to HfO₂, which should shift nothing, yet its vacuum step lies 0.26 ± 0.05 V from that of the stack with no layer, for an unknown cause. So the zero of these shifts is unsure by about that much, and those from the blank were mostly more negative than the measured ones. This layer's mean shift is negative from the blank and positive from the stack with no layer, so the calculation doesn't show which way it moves a threshold.", "threshold_shift_of_all_cells_V": {"mean": -0.128, "standard_error": 0.074, "cells": 120, "mean_from_the_stack_with_no_layer": 0.146}, "r2SCAN": {"vacuum_step_hafnia_less_silica_eV": -1.971, "slab_gap_eV": 2.814, "highest_filled_state_shares": {"Si": 0.0, "O": 0.96, "Hf": 0.02, "Sn": 0.02, "Mo": 0.0}, "lowest_empty_state_shares": {"Si": 0.0, "O": 0.41, "Hf": 0.07, "Sn": 0.01, "Mo": 0.51}, "threshold_shift_V": 0.366, "largest_force_left_eV_per_angstrom": 0.099, "dopants": {"Mo": {"effective_coordination_number": 3.91, "oxygen_bond_angstrom": 1.76, "share_of_its_oxygens_on_Si": 0.12, "share_of_its_oxygens_on_Hf": 0.75}, "Sn": {"effective_coordination_number": 4.59, "oxygen_bond_angstrom": 1.999, "share_of_its_oxygens_on_Si": 0.43, "share_of_its_oxygens_on_Hf": 0.48}}, "Si_O_Si_bridges": 41, "oxygens_on_one_Si": 14, "O_O_bonds": 0}, "structure_from_the_learned_potentials": {"cell_angstrom": [10.5, 10.5, 30.0], "elements": "Si Si O O Si O O Si O Si Si Si O O O O Si Si O O O O Si O O O O O Si O Si O O O O O Si O Si O Si O O O O O O O O O Si O Si Si Si Si O Si O O O O O Si Si O O O O O O Si O Hf O Hf O O O O O O O O O Hf O Hf Hf O O O O O O Hf Hf O Hf Hf O O O O O O Hf Hf O Hf Hf Hf O O Hf O Hf O O Hf O Hf O O Hf Hf O Hf O O O O O O Hf O O O O Hf O Hf O O O Sn O O O Sn O Sn O O O Sn Sn O O O O Sn O Mo O O O Mo O O", "tags": "01100001000110100010110101011010010101101011100000010111000111101101010122212111112121121221121211112112222111212221222222221211222111221122111111111111111111111111111111", "positions_angstrom": [[4.136, 7.156, 6.404], [8.142, 9.894, 15.253], [3.495, 1.858, 14.336], [8.192, 3.64, 8.723], [0.783, 10.255, 6.056], [3.46, 0.611, 9.088], [5.888, 6.121, 8.623], [7.492, 3.624, 12.875], [10.328, 5.417, 8.001], [1.398, 2.364, 6.55], [1.23, 7.497, 5.976], [6.608, 6.501, 12.73], [10.174, 7.072, 12.064], [1.045, 3.868, 6.126], [2.443, 2.835, 9.927], [9.166, 0.664, 8.922], [3.33, 0.616, 7.481], [4.938, 7.411, 9.02], [8.923, 2.985, 13.22], [4.761, 0.127, 6.942], [2.028, 7.72, 16.864], [7.468, 3.486, 11.243], [5.347, 4.935, 7.601], [4.418, 9.7, 13.319], [4.253, 4.158, 8.51], [6.311, 7.736, 13.73], [7.31, 9.97, 7.157], [1.056, 9.1, 11.702], [9.018, 6.702, 10.937], [4.71, 5.647, 6.285], [8.704, 3.716, 10.24], [0.608, 2.029, 7.931], [0.932, 1.259, 5.421], [1.051, 0.684, 10.131], [3.703, 7.352, 7.963], [3.244, 5.151, 10.7], [5.804, 9.42, 7.226], [4.824, 3.097, 10.924], [1.181, 7.496, 11.504], [8.168, 1.87, 6.776], [10.447, 1.542, 9.337], [9.794, 10.191, 6.653], [8.085, 9.05, 16.622], [5.127, 5.952, 12.354], [6.217, 2.856, 13.498], [0.265, 6.257, 5.532], [1.03, 7.616, 7.605], [5.348, 8.243, 6.158], [2.071, 10.156, 7.075], [5.714, 8.797, 8.729], [7.937, 3.423, 7.149], [9.95, 2.697, 10.335], [8.584, 0.428, 7.4], [2.556, 1.248, 10.285], [3.727, 3.811, 9.98], [3.803, 6.388, 11.537], [6.418, 3.913, 6.972], [10.377, 4.962, 6.439], [2.784, 7.264, 5.548], [4.379, 7.507, 10.512], [9.01, 0.708, 15.507], [1.307, 6.859, 10.01], [0.59, 0.916, 13.553], [0.256, 6.779, 8.77], [5.53, 9.061, 14.248], [7.532, 7.048, 11.481], [2.973, 2.084, 6.852], [9.398, 7.402, 9.494], [0.846, 8.879, 5.205], [9.287, 5.152, 10.646], [8.918, 4.305, 6.194], [5.526, 2.511, 17.402], [3.689, 0.289, 24.731], [10.308, 7.286, 23.267], [6.175, 2.037, 22.967], [9.2, 5.776, 20.616], [6.172, 5.536, 22.974], [2.431, 7.89, 20.411], [3.851, 10.032, 18.515], [4.881, 2.227, 19.007], [4.391, 7.374, 18.216], [6.623, 10.14, 14.723], [0.923, 9.035, 22.975], [2.309, 2.082, 18.776], [0.921, 5.537, 22.98], [8.378, 8.594, 18.479], [8.296, 10.43, 19.304], [2.396, 2.037, 24.359], [2.807, 3.712, 15.455], [8.937, 3.785, 24.736], [8.898, 2.042, 22.772], [7.24, 5.187, 20.35], [5.037, 0.415, 20.999], [3.651, 2.044, 22.775], [1.613, 4.63, 17.353], [10.308, 3.786, 23.264], [9.22, 1.796, 20.492], [10.253, 7.988, 18.789], [0.944, 3.745, 19.089], [3.439, 1.984, 20.672], [6.173, 9.036, 22.972], [1.775, 9.109, 14.369], [1.33, 5.751, 19.649], [3.649, 9.034, 22.778], [3.686, 3.786, 24.734], [8.895, 5.536, 22.779], [2.394, 5.535, 24.364], [0.732, 9.02, 20.453], [6.552, 3.764, 17.809], [4.026, 9.14, 20.514], [2.394, 9.035, 24.362], [6.349, 0.458, 19.242], [8.937, 0.289, 24.726], [8.936, 7.286, 24.737], [7.644, 9.035, 24.36], [9.6, 5.067, 18.682], [10.312, 0.287, 23.259], [6.496, 3.785, 24.785], [3.646, 5.536, 22.777], [7.645, 2.037, 24.356], [3.686, 7.286, 24.732], [5.061, 0.287, 23.261], [6.498, 0.288, 24.785], [1.246, 3.785, 24.791], [3.104, 5.735, 20.665], [7.643, 5.535, 24.362], [2.477, 0.07, 20.67], [6.123, 6.818, 19.488], [1.248, 0.287, 24.785], [1.246, 7.288, 24.795], [6.495, 7.287, 24.788], [8.606, 3.486, 15.969], [4.832, 3.47, 21.273], [10.29, 0.216, 21.146], [5.058, 3.786, 23.26], [8.898, 9.032, 22.777], [2.364, 3.731, 20.656], [10.343, 7.344, 21.237], [0.924, 2.038, 22.972], [5.058, 7.284, 23.261], [7.173, 6.572, 17.748], [0.614, 6.418, 17.672], [4.812, 7.275, 21.106], [4.714, 8.541, 15.632], [4.653, 5.259, 19.47], [9.819, 2.33, 14.801], [7.985, 7.42, 20.13], [7.403, 5.222, 13.332], [2.506, 6.988, 12.311], [6.087, 3.735, 19.822], [10.13, 2.279, 18.877], [0.088, 9.489, 13.408], [1.028, 3.033, 15.306], [0.888, 10.05, 18.565], [3.338, 4.312, 13.673], [2.688, 0.209, 13.636], [8.283, 5.034, 17.029], [6.275, 1.093, 17.336], [3.807, 5.756, 15.958], [3.134, 1.097, 11.805], [9.693, 6.33, 16.393], [4.374, 2.846, 12.818], [6.06, 8.942, 19.334], [3.748, 7.358, 16.596], [8.85, 9.006, 14.05], [7.262, 2.12, 20.164], [9.992, 3.783, 21.028], [2.327, 0.395, 18.05], [4.33, 2.976, 16.516], [2.294, 0.521, 16.364]]}, "structure_after_r2SCAN": {"cell_angstrom": [10.5, 10.5, 30.0], "elements": "Si Si O O Si O O Si O Si Si Si O O O O Si Si O O O O Si O O O O O Si O Si O O O O O Si O Si O Si O O O O O O O O O Si O Si Si Si Si O Si O O O O O Si Si O O O O O O Si O Hf O Hf O O O O O O O O O Hf O Hf Hf O O O O O O Hf Hf O Hf Hf O O O O O O Hf Hf O Hf Hf Hf O O Hf O Hf O O Hf O Hf O O Hf Hf O Hf O O O O O O Hf O O O O Hf O Hf O O O Sn O O O Sn O Sn O O O Sn Sn O O O O Sn O Mo O O O Mo O O", "tags": "01100001000110100010110101011010010101101011100000010111000111101101010122212111112121121221121211112112222111212221222222221211222111221122111111111111111111111111111111", "positions_angstrom": [[4.136, 7.156, 6.404], [8.422, 9.621, 15.383], [3.796, 1.573, 14.358], [8.192, 3.64, 8.723], [0.783, 10.255, 6.056], [3.46, 0.611, 9.088], [5.888, 6.121, 8.623], [7.65, 3.417, 12.893], [10.328, 5.417, 8.001], [1.398, 2.364, 6.55], [1.23, 7.497, 5.976], [6.716, 6.325, 12.769], [10.247, 6.994, 12.066], [1.045, 3.868, 6.126], [2.5, 2.785, 10.032], [9.166, 0.664, 8.922], [3.33, 0.616, 7.481], [4.938, 7.411, 9.02], [9.088, 2.833, 13.297], [4.761, 0.127, 6.942], [2.534, 7.278, 17.052], [7.604, 3.318, 11.265], [5.347, 4.935, 7.601], [4.67, 9.46, 13.423], [4.253, 4.158, 8.51], [6.542, 7.5, 13.856], [7.31, 9.97, 7.157], [1.176, 9.009, 11.746], [9.076, 6.641, 10.957], [4.71, 5.647, 6.285], [8.768, 3.665, 10.218], [0.608, 2.029, 7.931], [0.932, 1.259, 5.421], [1.076, 0.635, 10.142], [3.703, 7.352, 7.963], [3.328, 5.085, 10.742], [5.804, 9.42, 7.226], [4.918, 3.033, 10.907], [1.251, 7.404, 11.502], [8.168, 1.87, 6.776], [10.482, 1.499, 9.329], [9.794, 10.191, 6.653], [8.495, 8.798, 16.768], [5.195, 5.906, 12.39], [6.382, 2.594, 13.462], [0.265, 6.257, 5.532], [1.03, 7.616, 7.605], [5.348, 8.243, 6.158], [2.071, 10.156, 7.075], [5.714, 8.797, 8.729], [7.937, 3.423, 7.149], [10.032, 2.681, 10.308], [8.584, 0.428, 7.4], [2.585, 1.186, 10.322], [3.792, 3.756, 9.997], [3.883, 6.334, 11.555], [6.418, 3.913, 6.972], [10.377, 4.962, 6.439], [2.784, 7.264, 5.548], [4.409, 7.472, 10.527], [9.317, 0.446, 15.474], [1.338, 6.81, 9.992], [0.804, 0.777, 13.535], [0.256, 6.779, 8.77], [5.773, 8.825, 14.373], [7.593, 6.929, 11.522], [2.973, 2.084, 6.852], [9.419, 7.387, 9.528], [0.846, 8.879, 5.205], [9.331, 5.1, 10.644], [8.918, 4.305, 6.194], [5.969, 2.115, 17.521], [4.296, -0.174, 24.883], [10.916, 6.823, 23.42], [6.782, 1.574, 23.12], [9.762, 5.333, 20.759], [6.78, 5.073, 23.127], [3.017, 7.428, 20.548], [4.419, 9.61, 18.655], [5.397, 1.798, 19.15], [5.008, 6.914, 18.295], [6.881, 9.859, 14.91], [1.531, 8.572, 23.127], [2.838, 1.626, 18.978], [1.529, 5.074, 23.133], [8.942, 8.128, 18.553], [8.825, 9.953, 19.434], [3.003, 1.574, 24.512], [3.168, 3.307, 15.589], [9.545, 3.322, 24.888], [9.506, 1.579, 22.924], [7.799, 4.744, 20.479], [5.618, -0.022, 21.142], [4.258, 1.581, 22.928], [2.138, 4.163, 17.503], [10.916, 3.324, 23.417], [9.764, 1.31, 20.623], [10.811, 7.547, 18.934], [1.494, 3.276, 19.272], [4.012, 1.533, 20.844], [6.781, 8.573, 23.124], [1.942, 8.975, 14.434], [1.851, 5.291, 19.796], [4.257, 8.572, 22.931], [4.294, 3.323, 24.886], [9.503, 5.072, 22.931], [3.002, 5.072, 24.516], [1.308, 8.564, 20.591], [6.986, 3.389, 17.928], [4.612, 8.702, 20.672], [3.002, 8.572, 24.515], [6.887, 0.018, 19.331], [9.545, -0.174, 24.878], [9.543, 6.823, 24.89], [8.251, 8.572, 24.512], [10.124, 4.612, 18.818], [10.919, -0.176, 23.411], [7.104, 3.322, 24.938], [4.253, 5.072, 22.93], [8.253, 1.574, 24.508], [4.293, 6.822, 24.885], [5.669, -0.176, 23.413], [7.106, -0.175, 24.938], [1.853, 3.322, 24.944], [3.648, 5.303, 20.835], [8.251, 5.072, 24.515], [3.061, -0.393, 20.844], [6.676, 6.395, 19.653], [1.856, -0.176, 24.938], [1.853, 6.825, 24.947], [7.103, 6.824, 24.94], [8.937, 3.173, 16.036], [5.439, 2.994, 21.429], [10.866, -0.248, 21.292], [5.665, 3.323, 23.412], [9.505, 8.57, 22.93], [2.948, 3.298, 20.829], [10.931, 6.882, 21.386], [1.531, 1.575, 23.124], [5.666, 6.821, 23.414], [7.722, 6.224, 17.882], [1.152, 5.961, 17.84], [5.386, 6.826, 21.271], [4.97, 8.249, 15.734], [5.192, 4.832, 19.662], [10.121, 2.101, 14.777], [8.566, 6.979, 20.24], [7.475, 5.011, 13.329], [2.561, 6.882, 12.321], [6.638, 3.293, 19.945], [10.684, 1.807, 19.029], [0.253, 9.368, 13.485], [1.337, 2.742, 15.396], [1.454, 9.6, 18.721], [3.566, 4.047, 13.813], [2.933, -0.025, 13.627], [8.786, 4.672, 17.178], [6.775, 0.72, 17.453], [4.304, 5.352, 16.04], [3.25, 0.947, 11.809], [10.201, 5.97, 16.584], [4.539, 2.658, 12.799], [6.577, 8.5, 19.538], [4.245, 6.931, 16.726], [9.088, 8.713, 14.163], [7.817, 1.674, 20.257], [10.571, 3.313, 21.164], [2.883, -0.035, 18.198], [4.736, 2.529, 16.649], [2.798, 0.18, 16.523]]}, "run_times": ["melt and quench of 2 cells with the learned potential PET-MAD, 64 runs (170 atoms): 3,435 to 5,877 s each on 4 vCPUs (AMD EPYC, Intel Xeon).", "r²SCAN relaxation, 128 runs (170 atoms): 149 to 1,060 s each on 16 vCPUs (AMD EPYC, Intel Xeon).", "HSE06 single point, 3 runs (170 atoms): 478 to 799 s each on 16 vCPUs (AMD EPYC, Intel Xeon)."]}